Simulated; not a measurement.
{"material": "amorphous La₅₂Nb₄₈ oxide", "nominal_atomic_percent": {"La": 17.45, "Nb": 16.11, "O": 66.44}, "how_its_cells_were_made": "The learned potential PET-MAD-S 1.6 cooled 6 melts of about 101 atoms (starting temperature 3600 to 4400 K) at 80 to 96 K/ps, with its pressure corrected to DFT's, to 45% of their starting temperature, and then to 300 K in a few ps. VASP, in r²SCAN+rVV10 without spin, then relaxed each glass's atoms and volume at 0 K. Springs kept the hot anions from pairing. So fast a quench leaves more disorder than a real glass has, and the composition may really crystallise or unmix.", "cell": "Number 1 of 6. One cell's values scatter about the glass's.", "atoms_in_the_cell": {"La": 18, "Nb": 16, "O": 67}, "structure": {"method": "A learned potential's quench, last relaxed in r²SCAN+rVV10 by our DFT code.", "cubic_cell_side_angstrom": 11.446, "positions_angstrom": {"La": [[10.49, 5.86, 8.35], [7.66, 11.24, 6.66], [4.37, 4.15, 3.11], [1.71, 3.49, 6.19], [7.79, 4.49, 5.67], [1.7, 8.29, 10.26], [4.23, 1.39, 9.11], [7.55, 0.3, 10.98], [2.09, 4.25, 11.11], [5.38, 7.61, 4.91], [8.36, 8.88, 1.79], [5.01, 9.57, 1.24], [11.0, 6.09, 4.08], [2.99, 10.8, 4.41], [10.66, 0.24, 4.45], [7.07, 1.29, 3.16], [6.0, 8.24, 9.07], [0.51, 0.47, 10.55]], "Nb": [[3.79, 1.3, 1.01], [0.28, 9.34, 2.07], [10.29, 6.08, 0.44], [10.28, 2.35, 7.61], [4.8, 1.86, 5.79], [0.84, 2.76, 2.62], [9.39, 9.08, 9.62], [7.43, 2.66, 8.42], [2.59, 6.9, 7.11], [2.92, 7.19, 2.4], [3.31, 10.04, 7.7], [11.29, 9.36, 7.0], [7.29, 5.83, 2.59], [4.59, 4.85, 8.42], [9.71, 2.76, 0.79], [8.72, 7.76, 5.86]], "O": [[7.98, 2.2, 1.16], [10.35, 2.29, 2.64], [3.64, 6.27, 3.88], [0.09, 3.83, 7.92], [9.78, 5.85, 6.07], [2.59, 5.57, 8.53], [2.44, 10.65, 9.25], [10.7, 7.9, 1.22], [6.47, 2.22, 9.93], [5.36, 6.05, 9.51], [4.91, 0.29, 11.25], [3.2, 8.1, 0.68], [1.25, 1.25, 3.52], [5.35, 0.29, 4.83], [3.87, 8.79, 3.25], [2.61, 1.67, 10.89], [9.27, 10.02, 11.2], [6.51, 8.97, 11.07], [6.15, 4.79, 1.68], [7.01, 10.86, 1.73], [8.53, 6.5, 1.19], [0.36, 2.72, 0.61], [7.41, 9.1, 5.69], [1.5, 5.95, 5.95], [3.45, 8.24, 8.73], [8.45, 0.17, 4.51], [11.39, 1.22, 8.55], [2.97, 5.54, 1.44], [6.22, 5.57, 4.24], [11.15, 9.7, 9.17], [10.19, 10.3, 2.43], [9.82, 1.34, 11.09], [11.17, 2.14, 5.95], [3.97, 3.7, 9.81], [1.0, 4.08, 3.93], [1.44, 10.22, 6.56], [3.37, 2.43, 4.71], [9.4, 7.27, 10.15], [3.37, 11.32, 2.07], [8.51, 2.3, 6.5], [6.08, 1.51, 7.38], [3.4, 8.61, 6.21], [7.31, 6.71, 6.55], [5.11, 10.29, 8.14], [11.13, 5.15, 1.78], [5.14, 2.15, 1.92], [9.61, 8.15, 7.66], [1.0, 10.05, 3.64], [2.64, 2.89, 1.78], [8.63, 4.73, 3.43], [8.98, 3.87, 8.39], [6.02, 2.91, 4.8], [8.86, 7.43, 3.99], [6.44, 7.69, 2.6], [0.4, 6.14, 10.62], [3.52, 0.34, 6.75], [6.29, 4.15, 7.72], [3.84, 3.03, 7.24], [4.36, 6.11, 6.79], [7.9, 9.85, 8.81], [10.84, 8.39, 5.46], [9.59, 4.37, 11.19], [1.15, 7.57, 2.85], [1.04, 10.03, 0.53], [0.93, 7.75, 7.91], [10.1, 10.77, 6.67], [8.63, 1.19, 8.68]]}}, "density": {"method": "The volume that VASP's r²SCAN+rVV10 gave after the learned potential's quench.", "known_error": "It was 4% from the measured density (root mean square) in 45 oxide glasses and dense films.", "g_per_cm3": 5.6}, "thermal_conductivity": {"method": "Calculated by the harmonic theory of Allen and Feldman, in r²SCAN+rVV10 without spin, by our plane-wave PAW DFT code. That relaxed the cell's atoms again at its volume, to 0.003 eV/Å, and found its force constants by perturbation theory, at 500 eV and Γ. They were interpolated to 4×4×4 wavevectors, with the long-ranged forces of the Born charges. A mode's diffusivity sums its couplings to the others by the heat flux, and we gave that sum's delta function a Gaussian's standard deviation of 0.97 meV, which is four spacings of the lower half of the modes. The modes have Bose–Einstein statistics, and the structure is frozen at every temperature. Anharmonicity, the long free paths of sound waves, any electrons' heat and a film's interfaces are left out.", "known_error": "It usually reads low, and it failed its check on films. For about 55 bulk oxide glasses at room temperature, it gave a median 0.8 of the measured value, and 0.65 to 1.1 for eight in ten. About a quarter of those were measured as diffusivities, which we multiplied by our own heat capacities. For 19 oxide and nitride films the median was 0.8 too, but that range was 0.5 to 1.6, and it predicted the changes between one laboratory's films no better than assuming none. In–Zn and In–Ga–Zn oxides read 0.45 to 0.75, and no oxide of Hf or Zr could be checked. Other temperatures are nearly unchecked, and the cold values can be much lower still, as Si₃N₄'s was at 100 K.", "at_300_k_w_per_m_k": 0.699, "along_x_y_and_z_at_300_k_w_per_m_k": [0.749, 0.72, 0.628], "by_temperature_w_per_m_k": {"100 K": 0.375, "150 K": 0.5, "200 K": 0.59, "250 K": 0.654, "300 K": 0.699, "400 K": 0.755, "500 K": 0.786, "600 K": 0.805}}, "dielectric_response": {"method": "Perturbation theory in r²SCAN+rVV10 by our DFT code, on a shifted 2×2×2 mesh, with the ions' part from the harmonic modes at Γ. One soft mode can dominate that part in a cell.", "known_error": "These weren't themselves checked against measurements. In 356 oxide cells both constants were a median 2% above those of a method in VASP, whose static constant erred by about 25% against measured oxides. That one was 1.6 to 1.8 times too high for five of nine films with much La or Zr, and only 0.4 to 0.6 of the four highest measured constants, those of Nb₂O₅, SrTa₂O₆, LaLuO₃ and a bismuth borate.", "electronic_dielectric_constant": 4.36, "static_dielectric_constant": 23.4, "mean_born_charges_e": {"La": 4.35, "Nb": 5.49, "O": -2.48}}, "run_times": ["r²SCAN+rVV10 relaxation, perturbation theory with a field and Allen–Feldman sums in our DFT code (101 atoms): 747 s on 16 vCPUs (AMD EPYC)."]}